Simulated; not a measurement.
{"formula": "La3PtSb", "space_group": "Pnma", "property": "relaxed structure and formation energy", "method": {"name": "r²SCAN+rVV10", "program": "dft"}, "notes": ["The values with spin–orbit coupling rest on a further run, with no atom moved. All the others leave it out.", "The hull is built from a list of measured and predicted phases of these elements, in the same method. Most of those were relaxed by a learned potential and then loosely by DFT, which in a few left the potential's cell as it was.", "In our tests the cohesive energies of 22 transition metals missed by 0.4 eV per atom on average, and a compound carries its elements' errors in proportion.", "The states at the Fermi level are averaged over about 0.1 eV.", "A label such as La1 counts that element's sites, in the structure's order.", "The formation energy is relative to double hcp La, fcc Pt and rhombohedral Sb.", "Our list of phases has no other structure of this formula, so none was compared."], "values": {"formation_energy_eV_per_atom": -1.12, "energy_above_hull_meV_per_atom": 40, "cohesive_energy_eV_per_atom": 5.44, "band_gap_eV": 0.0, "states_at_fermi_level_per_eV_per_atom": 0.68, "unenhanced_sommerfeld_coefficient_mJ_per_K2_per_mol_of_atoms": 1.6, "density_g_per_cm3": 7.76, "volume_Å3_per_atom": 31.39, "magnetic_order": "none", "formation_energy_with_spin_orbit_eV_per_atom": -1.114, "band_gap_with_spin_orbit_eV": 0.0, "states_at_fermi_level_with_spin_orbit_per_eV_per_atom": 0.69, "dimensions_of_bonding": 3, "is_polar": false, "nearest_neighbours_Å": {"La–Pt": 2.95, "La–Sb": 3.2}, "neighbours": {"La1": "3 Pt (2 at 3.03 and 1 at 3.14 Å), 2 Sb at 3.56 and 3.58 Å and 7 La at 3.83 to 4.01 Å", "La2": "1 Pt at 3.00 Å, 4 Sb (2 at 3.20 and 2 at 3.30 Å) and 3 La (1 at 3.58 and 2 at 4.00 Å)", "La3": "3 Pt (2 at 2.95 and 1 at 3.36 Å, the nearest two 99° apart), 2 Sb at 3.35 Å and 6 La at 3.58 to 3.88 Å", "Pt": "7 La at 2.95 to 3.36 Å", "Sb": "8 La at 3.20 to 3.58 Å"}, "lowest_mixture_of_other_formulas": [{"formula": "La5PtSb2", "space_group": "Pnma", "share_of_atoms": 0.8, "formation_energy_eV_per_atom": -1.14, "structure_is_by_analogy": true}, {"formula": "LaPt", "space_group": "Cmcm", "share_of_atoms": 0.2, "formation_energy_eV_per_atom": -1.237, "structure_is_from": "the Materials Project"}], "energy_above_that_mixture_meV_per_atom": 40}, "structure": {"cell": {"a": 8.239, "b": 4.48, "c": 17.008}, "sites": [["La", "4c", 0.0164, 0.25, 0.0976], ["La", "4c", 0.1543, 0.25, 0.709], ["La", "4c", 0.3577, 0.25, 0.945], ["Pt", "4c", 0.2648, 0.25, 0.541], ["Sb", "4c", 0.1389, 0.25, 0.2982]], "relaxed_in": "r²SCAN+rVV10", "before_relaxation": {"source": "a calculated one from the Alexandria database", "space_group": "Pnma", "cell": {"a": 8.263, "b": 4.513, "c": 17.051}, "sites": [["La", "4c", 0.0129, 0.25, 0.0974], ["La", "4c", 0.1591, 0.25, 0.7096], ["La", "4c", 0.3595, 0.25, 0.9445], ["Pt", "4c", 0.266, 0.25, 0.541], ["Sb", "4c", 0.1344, 0.25, 0.2985]]}}, "notes_on_the_results": {"notes": ["DFT reaches this structure both by itself and after a learned potential has taken the relaxation's first steps. No distortion of lower symmetry was looked for, except any that an order of spins or orbitals brings, so the crystal may be unstable against one.", "No lower state came from starting with parallel or opposed spins."], "on_the_method": {"known_error": "On compounds with a large volume per atom in our tests, it missed measured formation enthalpies by 0.06 eV per atom and volumes by 1.7% on average. Its competing phases and elements may have used any of our builds. Put on one zero, their energies agreed within 0.13 meV per atom in nine of ten, but about one magnetic run in fifty ended in another state."}}, "run_times": {"relaxation_and_ground_state": ["The learned potential PET-MAD, first guess at the structure, which DFT may not use (20 atoms): 10 s on 4 vCPUs (AMD EPYC).", "r²SCAN+rVV10 single point, 2 runs (20 atoms, 16 k-points, spin-polarised): 95 s to 1.8 min each on 4 vCPUs (Intel Xeon).", "r²SCAN+rVV10 single point, 11 runs (20 atoms): from 9 s (48 k-points, light settings) to 1.7 min (48 k-points, spin-polarised, light settings) on 16 vCPUs, summing to 8.8 min.", "r²SCAN+rVV10 relaxation, 4 runs (20 atoms): from 24 s (24 k-points, 5 steps) to 7.1 min (72 k-points, spin-polarised, 10 steps) on 16 vCPUs, summing to 10 min.", "r²SCAN+rVV10 single point with band energies (20 atoms, 80 k-points, bands at 102 k-points): 80 s on 16 vCPUs (Intel Xeon).", "r²SCAN+rVV10 single point with density of states (20 atoms, 30 k-points, 240-point k-mesh for the density of states): 52 s on 16 vCPUs (Intel Xeon).", "r²SCAN+rVV10+SOC single point with density of states (20 atoms, 30 k-points, 240-point k-mesh for the density of states): 3.4 min on 16 vCPUs (Intel Xeon).", "Together these used 6.8 vCPU-hours."]}}